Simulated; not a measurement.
{"formula": "AgRuSbO6", "space_group": "C2/c", "property": "electronic permittivity and Born charges", "method": {"name": "HSE06 perturbation theory, with the ions held, on the structure from r²SCAN, in its magnetic order", "program": "dft", "known_error": "In our tests of HSE06 on 15 magnetic insulators, beside four in which it gave no value or didn't finish, the electronic permittivity was typically 6% from the measured one, and no crystal's mean error was much over 10%, except in two compounds of Eu, whose values were 20 and 51% too high, but no tested crystal had a moment on a 4d or 5d metal."}, "notes": ["HSE06, or a U, can also open a gap in a crystal that is really a metal, and an insulator's response then doesn't apply to it.", "The indices and the reflectance, at normal incidence, hold well below the gap and above the vibrations, and the polarisability is by Clausius and Mossotti's relation. A single permittivity is a mean over directions, and the single index and the reflectance follow from the mean electronic permittivity. The principal indices are listed lowest first, and the birefringence is their spread.", "Tensors have x along a and y in the plane of a and b, and a Born tensor is that of the atom at its site's listed position, with a row for each direction of the field. An element's sites are numbered in the structure's order.", "The structure's stability wasn't tested in HSE06.", "The remaining notes are on the crystal's structure and ground state.", "Without a U, r²SCAN can turn an insulating oxide or halide with moments into a metal.", "The magnetic orders were compared without spin–orbit coupling, which is strong on Ru, and can change which is lowest.", "r²SCAN can give a metal moments that are too large, or that the real one lacks, and can choose the wrong order."], "caution": "Some of these results are doubtful; see the notes after them.", "structure": {"cell": {"a": 5.331, "b": 8.862, "c": 9.552, "beta": 96.31}, "sites": [["Ag", "4a", 0, 0, 0], ["Ru", "4e", 0, 0.33, 0.25], ["Sb", "4e", 0, 0.665, 0.25], ["O", "8f", 0.1058, 0.4912, 0.1383], ["O", "8f", 0.1629, 0.1802, 0.1366], ["O", "8f", 0.1711, 0.1855, 0.6368]], "relaxed_in": "r²SCAN", "starting_structure": "a calculated one from the Alexandria database"}, "values": {"electronic_permittivity": 7.11, "refractive_index": 2.67, "principal_refractive_indices": [2.361, 2.723, 2.887], "birefringence": 0.526, "reflectance_below_the_gap": 0.207, "electronic_polarisability_Å3_per_formula_unit": 18.0, "electronic_permittivity_tensor": [[6.27, 0, 0.89], [0, 8.33, 0], [0.89, 0, 6.72]], "born_charges_e": [{"site": "Ag", "mean": 2.84, "tensor": [[1.84, -0.45, 0.59], [0.27, 3.04, -0.07], [0.65, 0.02, 3.62]]}, {"site": "Ru", "mean": 5.73, "tensor": [[6.17, 0, 0.27], [0, 6.28, 0], [-0.64, 0, 4.72]]}, {"site": "Sb", "mean": 5.1, "tensor": [[5.71, 0, 0.54], [0, 6.81, 0], [0.44, 0, 2.78]]}, {"site": "O1", "mean": -2.13, "tensor": [[-1.43, -0.56, 0.29], [-0.54, -3.53, 0.73], [0.53, 0.94, -1.42]]}, {"site": "O2", "mean": -2.37, "tensor": [[-2.34, 0.67, 0], [0.84, -2.64, -1.18], [0.01, -1.11, -2.13]]}, {"site": "O3", "mean": -2.34, "tensor": [[-3.09, 0.28, -0.99], [0.56, -1.9, -0.62], [-0.77, -0.79, -2.02]]}]}, "ground_state": {"method": "r²SCAN", "program": "dft", "energy_above_hull_meV_per_atom": 50, "magnetic_order": "ferrimagnetic", "kind_of_order_is_decided_in_this_method": false}, "notes_on_the_results": {"notes": ["The crystal has no gap in r²SCAN, and a separate run found one of 1.24 eV in HSE06. That gap is without spin–orbit coupling, which could narrow or close it.", "Where the gap without exact exchange is narrow or closed, as it is here, HSE06's electronic permittivity can be far off.", "The remaining notes are on the crystal's structure and ground state.", "The crystal's relaxation began in space group P-31c with 18 atoms in the primitive cell, and didn't keep that symmetry.", "The magnetic order is undecided, since the lowest states are too close to rank with confidence."]}, "run_times": {"this_property": ["HSE06 single point (18 atoms, 45 k-points, spin-polarised): 69 s on 16 vCPUs (Intel Xeon).", "HSE06 DFPT permittivity and Born charges with their ground state (18 atoms, 45 k-points, further k-points of its own for the field's response, spin-polarised): 22 min on 32 vCPUs (Intel Xeon).", "Together these used 12 vCPU-hours."]}}